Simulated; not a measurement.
{"formula": "Zr5CuSn3", "space_group": "P6_3/mcm", "property": "vacancy", "of": {"defect": "Cu vacancy", "charge": 0}, "method": {"name": "r²SCAN supercell, relaxed in a fixed cell", "program": "dft", "known_error": "In 25 pure metals the vacancy's energy was 0.3 eV from the measured one on average and up to 1.1 eV off; no alloy or metallic compound was checked, and of magnetic compounds only two oxides, whose O vacancies were 0.3 and 0.9 eV too high."}, "notes": ["It is in a supercell of 54 atoms that repeats every 10.5 Å.", "In the compound the chemical potential of Cu is at most its element's, and wherever it is lower, the vacancy costs less by as much.", "The values leave out spin–orbit coupling."], "values": {"formation_energy_with_its_atom_put_in_its_element_eV": 0.47, "the_same_with_no_atom_moved_eV": 0.61, "element_as": "fcc Cu (space group Fm-3m)", "change_of_net_moment_muB": 0.0}, "structure": {"cell": {"a": 8.651, "c": 5.869}, "sites": [["Zr", "4d", "1/3", "2/3", 0], ["Zr", "6g", 0.2616, 0, 0.25], ["Cu", "2b", 0, 0, 0], ["Sn", "6g", 0.6136, 0, 0.25]], "relaxed_in": "r²SCAN", "starting_structure": "a calculated one from the Materials Project"}, "ground_state": {"method": "r²SCAN", "program": "dft", "energy_above_hull_meV_per_atom": 0, "magnetic_order": "none"}, "notes_on_the_results": {"notes": ["Relaxing moves the nearest atoms: 6 Zr by 0.11 Å inwards; 2 Cu by 0.23 Å outwards.", "A learned potential (PET-OMat) gave DFT its first guess, and found no other low minimum by pushing the atoms around this vacancy."]}, "run_times": {"this_property": ["The learned potential PET-OMat, relaxations of a supercell with a vacancy (53 atoms, 1 defect position): 30 s on 16 vCPUs (AMD EPYC).", "r²SCAN relaxation in a fixed cell, 2 runs (3×3×3 k-mesh): 26 s (54 atoms, 4 steps) and 30 s (53 atoms, 5 steps) on 16 vCPUs (AMD EPYC).", "r²SCAN single point, 5 runs: from 15 s (53 atoms, 3×3×3 k-mesh) to 65 s (53 atoms, 3×3×3 k-mesh, spin-polarised) on 16 vCPUs (AMD EPYC), summing to 3.6 min.", "r²SCAN single point (18 atoms, 81 k-points): 19 s on 4 vCPUs (AMD EPYC).", "Together these used 82 vCPU-minutes.", "Its runs, timed or not, include those on the perfect crystal, but not any shared ones behind its element's energy."]}}